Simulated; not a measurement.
{"formula": "CaHfNbIr2", "space_group": "I-4m2", "property": "plasma frequency and Fermi velocity", "method": {"name": "r²SCAN", "program": "The DFT code and BoltzTraP2 26.3.1", "known_error": "In our tests on 28 metals, its plasma frequencies missed the measured ones by 13% in the median and were mostly too high, most of all in the magnets Fe and FeSn, at 1.7 and 2.6 times the measured."}, "notes": ["BoltzTraP2 interpolated the bands from 180 irreducible k-points. The sums over the Fermi surface are at 300 K, without spin–orbit coupling. The plasma frequency is Drude's, unscreened. All electrons are taken to have one mean free path λ, which isn't calculated. Correlations that make electrons heavier are left out."], "values": {"plasma_frequency_eV": 3.39, "rms_fermi_velocity_1e5_m_per_s": 4.24, "resistivity_times_mean_free_path_1e-16_ohm_m2": 19.1, "lowest_plasma_frequency_eV": 3.32, "highest_plasma_frequency_eV": 3.51, "resistivity_times_mean_free_path_along_best_axis_1e-16_ohm_m2": 16.8, "resistivity_times_mean_free_path_along_worst_axis_1e-16_ohm_m2": 20.4}, "structure": {"cell": {"a": 4.463, "c": 10.661}, "sites": [["Ca", "2a", 0, 0, 0], ["Hf", "2c", 0, 0.5, 0.25], ["Nb", "2d", 0, 0.5, 0.75], ["Ir", "4e", 0, 0, 0.3797]], "relaxed_in": "r²SCAN", "starting_structure": "a calculated one from the Alexandria database"}, "ground_state": {"method": "r²SCAN", "program": "dft", "energy_above_hull_meV_per_atom": 8, "magnetic_order": "none"}, "notes_on_the_results": {"notes": ["The plasma frequency is 3.32 eV in the ab plane and 3.51 along c, with a root mean square of 3.39. On their own k-mesh, these sums have 0.52 states per eV and atom at the Fermi level.", "The resistivity times λ is 20.4 × 10⁻¹⁶ Ω m² in the ab plane and 16.8 along c, with a harmonic mean of 19.1."]}, "run_times": {"this_property": ["r²SCAN single point with band energies, 3 runs (5 atoms, 400 k-points): from 17 s (bands at 89 k-points) to 33 s (bands at 320 k-points) on 4 vCPUs (AMD EPYC), summing to 73 s.", "BoltzTraP2, band interpolation and Boltzmann transport, 2 runs (5 atoms, 3 bands): 3 s (89 irreducible k-points) and 3 s (180 irreducible k-points) on 4 vCPUs (AMD EPYC).", "Together these used 5.3 vCPU-minutes."]}}